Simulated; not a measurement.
{"material": "amorphous Ti₆₀Sc₂₆Si₁₄ oxide", "family": "amorphous high-κ oxides", "design": {"base": "Ti", "second": "Si", "second_percent": 14, "third": "Sc", "third_percent": 26, "fourth": null, "fourth_percent": 0, "nitrogen": 0}, "nominal_atomic_percent": {"O": 65.16, "Sc": 9.06, "Si": 4.88, "Ti": 20.91}, "method": "One cell of this glass, which learned potentials quenched from the melt and DFT then relaxed. One cell's values scatter about the glass's. Springs kept the hot anions from pairing. So fast a quench leaves more disorder than a real glass has, and the composition may really crystallise or unmix. VASP then calculated the cells in r²SCAN+rVV10 at one k-point, without spin. A cell counts as relaxed if no force is over 0.15 eV/Å. A learned potential proposes how the ions follow a strain or a field, and directions in which it slides are pinned. That can leave one cell's modulus a fifth too high. The moduli are Voigt's averages, an upper bound. Neighbours are counted within 1.32 times the cation's usual distance to its three nearest anions, and their means are over the cations. The mean bond length averages each kind of bond's median. The formation energy is from the elements' crystals and molecules, whose runs had their own cutoff and k-meshes, with no correction. The electrons' responses are plain r²SCAN's. The spectrum is of independent electrons on a finer mesh, with the empty bands raised by HSE06's shift. Tauc's line is fitted where α is 30,000 to 200,000 per cm, and no gap is given where it ends well below the cells' lowest transitions. The index is at 633 nm, from ε∞ in a finite field, with that spectrum's dispersion.", "check_against_measurements": {"summary": "Against measurements on dense films and bulk glasses of oxides and oxynitrides, this method's mean error, and its root-mean-square error in a change, were: density 1% low and 5% (45 cases); Young's modulus 18% low and 21% (29 cases); index 1% high and 3% (34 cases); dielectric constant κ 3% low and 37% (76 cases); Tauc gap 13% low and 23% (31 cases, and 1 with no value). Over amorphous materials of all sorts, they were 1% high and 2% for 50 bond lengths, and 1% high and 13% for 53 coordination numbers. No formation energy or thermal conductivity was compared.", "properties": {"density": {"bar": "met", "least_change_taken_as_resolved": "12%"}, "Young's modulus": {"bar": "missed, with an error in a change of 21% (23% among films), against a bar of 11% and 64% for predicting no change", "least_change_taken_as_resolved": "26%"}, "refractive index": {"bar": "missed, with an error in a change of 4.1% among films, against a bar of 3.5% and 19% for predicting no change", "least_change_taken_as_resolved": "7%"}, "dielectric constant κ": {"bar": "missed, with an error in a change of 37% (45% among films), against a bar of 15% and 90% for predicting no change", "least_change_taken_as_resolved": "57%"}, "Tauc gap": {"bar": "missed, with an error in a change of 23%, against a bar of 9% and 39% for predicting no change", "least_change_taken_as_resolved": "26%"}, "mean bond length": {"bar": "missed, with an error in a change of 2.7% among films, against a bar of 2% and 22% for predicting no change", "least_change_taken_as_resolved": "4%"}, "mean coordination number": {"bar": "missed, with an error in a change of 13% (15% among films), against a bar of 10% and 69% for predicting no change", "least_change_taken_as_resolved": "17%"}}}, "atoms_in_the_cell": {"O": 67, "Sc": 10, "Si": 5, "Ti": 21}, "density_g_per_cm3": 3.555, "youngs_modulus_gpa": 108.458, "mean_coordination": 5.389, "mean_bond_length_angstrom": 1.943, "formation_energy_ev_per_atom": -3.365, "static_dielectric_constant": 19.777, "refractive_index": 2.151, "tauc_gap_ev": 4.183, "bulk_modulus_gpa": 89.338, "shear_modulus_gpa": 41.79, "electronic_dielectric_constant": 4.406, "hse06_gap_between_levels_at_gamma_ev": 4.145, "failures": [], "structure_from_the_learned_potential": {"cubic_cell_side_angstrom": 10.796, "positions_angstrom": {"O": [[3.648, 0.339, 1.257], [9.841, 8.839, 9.915], [8.063, 5.811, 7.899], [2.831, 5.286, 5.249], [1.793, 7.709, 4.858], [6.205, 1.135, 2.082], [9.681, 6.878, 3.837], [6.533, 1.915, 4.832], [5.595, 4.15, 3.56], [7.936, 0.615, 6.877], [5.78, 10.364, 4.822], [8.66, 0.744, 3.454], [3.765, 9.705, 8.891], [10.377, 6.581, 9.095], [9.251, 4.646, 2.058], [10.626, 8.665, 2.054], [8.421, 7.126, 0.458], [4.011, 1.337, 3.64], [8.361, 3.379, 4.071], [3.866, 4.908, 0.181], [7.227, 2.754, 8.948], [0.229, 4.519, 4.594], [7.648, 8.631, 4.244], [6.768, 3.916, 1.176], [6.32, 5.613, 9.814], [1.612, 2.436, 0.975], [10.179, 4.013, 7.755], [10.544, 1.397, 5.963], [4.013, 7.475, 0.074], [9.537, 2.023, 1.272], [1.087, 10.777, 2.7], [8.214, 9.761, 1.502], [0.961, 0.338, 8.021], [3.972, 0.667, 6.815], [7.693, 8.311, 8.688], [4.826, 6.969, 4.126], [1.15, 3.638, 9.506], [4.465, 7.254, 8.378], [8.919, 4.448, 10.208], [6.035, 6.284, 1.564], [3.317, 5.407, 2.513], [1.785, 10.115, 5.466], [1.889, 8.386, 7.502], [5.638, 5.226, 6.359], [0.452, 0.099, 0.069], [3.462, 1.539, 9.324], [5.814, 0.198, 8.581], [9.702, 1.591, 8.798], [6.311, 7.97, 6.474], [9.949, 9.535, 7.565], [2.333, 7.811, 2.506], [8.325, 10.709, 9.843], [8.939, 7.519, 6.258], [1.571, 8.137, 10.528], [10.265, 9.287, 4.741], [0.647, 5.584, 0.753], [4.729, 2.981, 5.906], [1.929, 3.579, 6.689], [7.69, 5.561, 4.853], [2.366, 6.119, 9.203], [7.817, 3.431, 6.545], [6.175, 8.844, 10.574], [4.089, 4.218, 8.458], [4.004, 8.762, 5.84], [0.845, 5.922, 6.813], [4.307, 2.827, 1.393], [5.485, 8.978, 2.666]], "Sc": [[5.725, 8.814, 8.405], [8.566, 1.711, 5.355], [3.039, 3.144, 10.345], [10.541, 3.71, 0.56], [7.91, 2.574, 2.261], [9.849, 0.114, 1.901], [0.573, 2.362, 7.813], [10.5, 7.339, 0.379], [7.041, 10.32, 3.091], [2.469, 6.374, 0.859]], "Si": [[2.42, 8.703, 6.01], [1.312, 4.795, 5.75], [4.175, 0.435, 8.412], [4.597, 1.387, 2.101], [9.107, 8.112, 4.724]], "Ti": [[5.393, 7.948, 1.184], [1.846, 0.681, 1.153], [7.577, 5.4, 0.329], [8.043, 8.988, 10.646], [6.573, 3.806, 5.175], [3.137, 6.612, 3.846], [0.224, 10.52, 6.351], [9.311, 7.85, 8.125], [5.567, 8.519, 4.844], [0.999, 8.93, 3.323], [8.439, 4.019, 8.287], [4.862, 1.124, 5.235], [9.373, 5.042, 3.808], [0.777, 5.346, 8.548], [5.086, 4.54, 1.937], [4.546, 5.742, 9.438], [7.564, 1.047, 8.541], [3.968, 4.347, 6.629], [2.718, 8.091, 9.154], [10.293, 10.696, 9.248], [7.207, 6.354, 6.412]]}}, "structure_relaxed_by_dft": {"cubic_cell_side_angstrom": 10.76, "positions_angstrom": {"O": [[3.657, 0.302, 1.224], [9.81, 8.796, 9.882], [8.085, 5.816, 7.859], [2.816, 5.29, 5.247], [1.763, 7.674, 4.824], [6.191, 1.132, 2.058], [9.657, 6.863, 3.808], [6.505, 1.912, 4.803], [5.594, 4.127, 3.533], [7.861, 0.637, 6.858], [5.75, 10.329, 4.806], [8.622, 0.754, 3.461], [3.741, 9.652, 8.865], [10.352, 6.548, 9.084], [9.145, 4.666, 2.021], [10.638, 8.636, 2.039], [8.397, 7.102, 0.476], [3.994, 1.334, 3.611], [8.328, 3.378, 4.061], [3.865, 4.903, 0.183], [7.177, 2.761, 8.924], [0.224, 4.498, 4.554], [7.62, 8.597, 4.221], [6.722, 3.884, 1.147], [6.35, 5.595, 9.777], [1.609, 2.415, 0.979], [10.141, 3.978, 7.719], [10.503, 1.391, 5.974], [3.995, 7.433, 0.034], [9.491, 2.029, 1.278], [1.104, 0.007, 2.687], [8.219, 9.734, 1.51], [0.974, 0.32, 8.014], [3.963, 0.654, 6.799], [7.669, 8.27, 8.673], [4.857, 6.93, 4.085], [1.138, 3.619, 9.492], [4.459, 7.221, 8.335], [8.909, 4.428, 10.169], [5.994, 6.257, 1.563], [3.3, 5.375, 2.52], [1.803, 10.084, 5.436], [1.851, 8.349, 7.473], [5.606, 5.24, 6.339], [0.434, 0.086, 0.075], [3.387, 1.513, 9.301], [5.779, 0.196, 8.6], [9.65, 1.581, 8.773], [6.308, 7.96, 6.461], [9.885, 9.523, 7.535], [2.406, 7.821, 2.49], [8.29, 10.651, 9.81], [8.919, 7.513, 6.229], [1.562, 8.074, 10.506], [10.24, 9.281, 4.706], [0.651, 5.549, 0.786], [4.689, 2.992, 5.868], [1.894, 3.618, 6.716], [7.662, 5.558, 4.811], [2.36, 6.077, 9.155], [7.768, 3.451, 6.524], [6.149, 8.799, 10.549], [4.099, 4.188, 8.448], [3.986, 8.672, 5.821], [0.781, 5.933, 6.774], [4.284, 2.807, 1.365], [5.452, 8.967, 2.654]], "Sc": [[5.717, 8.787, 8.376], [8.535, 1.727, 5.352], [3.039, 3.144, 10.309], [10.528, 3.677, 0.557], [7.851, 2.57, 2.266], [9.834, 0.139, 1.928], [0.581, 2.338, 7.822], [10.465, 7.302, 0.397], [7.023, 10.285, 3.074], [2.464, 6.351, 0.869]], "Si": [[2.402, 8.656, 5.986], [1.287, 4.805, 5.726], [4.142, 0.421, 8.4], [4.579, 1.367, 2.075], [9.091, 8.101, 4.698]], "Ti": [[5.353, 7.917, 1.187], [1.855, 0.66, 1.12], [7.6, 5.362, 0.365], [8.014, 8.956, 10.622], [6.52, 3.809, 5.144], [3.157, 6.603, 3.832], [0.238, 10.478, 6.335], [9.289, 7.805, 8.105], [5.562, 8.493, 4.824], [1.045, 8.92, 3.301], [8.405, 4.01, 8.256], [4.842, 1.132, 5.213], [9.32, 5.036, 3.783], [0.776, 5.315, 8.503], [5.056, 4.516, 1.901], [4.587, 5.73, 9.414], [7.529, 1.054, 8.535], [3.956, 4.355, 6.629], [2.705, 8.04, 9.121], [10.251, 10.638, 9.207], [7.198, 6.341, 6.385]]}}, "run_times": ["melt and quench on the learned potential PET-MAD-S 1.6 (with VASP's single points, to correct its pressure), 6 runs (98 to 103 atoms): 6,003 to 6,558 s each on 4 vCPUs (AMD EPYC).", "r²SCAN+rVV10 relaxation in VASP, 6 runs (98 to 103 atoms): 325 to 3,846 s each on 16 vCPUs (AMD EPYC, Intel Xeon).", "r²SCAN response to a field in VASP, 4 runs (98 to 103 atoms): 1,005 to 1,539 s each on 16 vCPUs (AMD EPYC, Intel Xeon).", "r²SCAN+rVV10 force constants in VASP, 4 runs (98 to 103 atoms): 677 to 1,040 s each on 16 vCPUs (AMD EPYC, Intel Xeon).", "r²SCAN+rVV10 elastic constants in VASP, 6 runs (98 to 103 atoms): 1,227 to 2,166 s each on 16 vCPUs (AMD EPYC, Intel Xeon).", "HSE06 levels in VASP, 4 runs (98 to 103 atoms): 238 to 382 s each on 16 vCPUs (AMD EPYC, Intel Xeon).", "r²SCAN optical spectrum in VASP, 4 runs (98 to 103 atoms): 496 to 656 s each on 16 vCPUs (AMD EPYC, Intel Xeon)."]}